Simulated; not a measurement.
{"formula": "Li2CaNpF8", "space_group": "C2", "property": "Mössbauer parameters", "of": {"nucleus": "237Np"}, "method": {"name": "r²SCAN", "program": "dft", "known_error": "In our tests its isomer shifts missed 6 measured ones by 6 mm/s on average, of a range of 92."}, "notes": ["The parameters are for atoms at rest. They are calculated with harder PAW data than usual. Velocities are for the γ ray of 59.54 keV. They are calculated without the U, on the structure and in the magnetic order that r²SCAN+U gave. The coupling is eQVzz, for the ground level's tabulated quadrupole moment Q of +3886 mb (Stone, IAEA, INDC(NDS)-0833, 2021).", "The isomer shift is against NpAl₂, from the density at the nucleus by a straight line that is fitted to the measured shifts of 6 sites. So few sites, of which only one is in a metal, make the known error itself unsure. The one of Np(VI) was missed by 16 mm/s when it was left out of the fit. We haven't compared this nucleus's calculated couplings with measured ones.", "Spin–orbit coupling is left out, which can move the gradients at and beside Np. In our tests it moved some heavy elements' by next to nothing, and Bi's in Bi₂Se₃ by over half.", "The gradients are those of the magnetic state, whose order, uneven filling of the orbitals or slight distortion can give a site a gradient or an asymmetry that the structure's symmetry forbids.", "The remaining notes are on the crystal's structure and ground state.", "The ground state's moments on neptunium are the spins alone, without the orbital moments that spin–orbit coupling brings. The real moments on neptunium, and their order, may be quite different, or they may vanish.", "With spin–orbit coupling a gap in r²SCAN+U is usually too narrow, so it needn't be nearer the real one than the gap without.", "r²SCAN+U can choose the wrong magnetic order, or give one to a crystal that really has none."], "caution": "The crystal's structure or ground state is in some doubt; see the notes after the results.", "values": {"sites": {"Np": {"isomer_shift_mm_per_s": -6, "quadrupole_coupling_mm_per_s": null}}}, "structure": {"cell": {"a": 7.287, "b": 10.956, "c": 5.158, "beta": 134.06}, "sites": [["Li", "2a", 0, 0, 0], ["Li", "2b", 0, 0.2338, 0.5], ["Ca", "2a", 0, 0.4923, 0], ["Np", "2b", 0, 0.7459, 0.5], ["F", "4c", 0.153, 0.9067, 0.8794], ["F", "4c", 0.1616, 0.3189, 0.3847], ["F", "4c", 0.2236, 0.5785, 0.5612], ["F", "4c", 0.2242, 0.6609, 0.0515]], "relaxed_in": "r²SCAN+U (U = 1 eV on Np)", "starting_structure": "a calculated one from the Alexandria database"}, "ground_state": {"method": "r²SCAN+U", "program": "dft", "energy_above_hull_meV_per_atom": 0, "magnetic_order": "ferromagnetic", "kind_of_order_is_decided_in_this_method": false}, "notes_on_the_results": {"notes": ["At Np the calculation gives a quadrupole coupling eQVzz of −39.05 mm/s, from Vzz = −20.0 along b and η = 0.39, with Vzz in 10²¹ V/m².", "No quadrupole coupling is given as a value, since the f shell may be partly filled, and this calculation can't be relied on for which of its orbitals are filled.", "No hyperfine field is given, since at Np it usually comes mostly from the 5f electrons' orbital moment, which needs spin–orbit coupling.", "The remaining notes are on the crystal's structure and ground state.", "The magnetic order is undecided, since the lowest states are too close to rank with confidence.", "The electrons with a U may settle in several states, and this is the lowest that a search found in this cell. An order of f orbitals can distort a crystal far more here than it really does."]}, "run_times": {"this_property": ["r²SCAN single point (12 atoms, 75 k-points, spin-polarised): 45 s on 4 vCPUs (Intel Xeon).", "r²SCAN single point (12 atoms, 245 k-points, spin-polarised): 22 s on 16 vCPUs (AMD EPYC).", "r²SCAN single point with electric field gradients (12 atoms, 245 k-points, spin-polarised, 800 eV cutoff): 45 s on 16 vCPUs (AMD EPYC).", "Together these used 21 vCPU-minutes."]}}